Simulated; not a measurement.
{"series": "The resistance of grain boundaries in Rh (fcc): twist on (111)", "what_changes": "the twist angle. A member keeps its usual name, which may be another description of the same boundary.", "about": "These values are gathered from the members' own records, and the series may have further members that aren't given here. A pair of members is compared in the methods that have both. The methods disagree on it if two put it in opposite orders, each by more than any stated margin, and it's otherwise too close to tell if one is within that margin. Signs are counted likewise. A percentage is null where the mean size is within the margin. Agreement between methods doesn't show that they're right.", "quantities": [{"quantity": "the specific resistance at 300 K, in fΩ m²", "methods_and_checks": ["Landauer transmission from plane-wave DFT, in r²SCAN, PBEsol and LAK (the meta-GGA of Lebeda, Aschebrock and Kümmel), across one flat, ordered boundary that r²SCAN relaxed from potentials' proposals. The resistance leaves out the perfect crystals' ballistic one. This method missed its lab check. As a share of what measured polycrystals show for each boundary crossed, which is itself uncertain by up to twofold, the median resistance of clean coincidence boundaries was about 90% in Al, 20% in Cu and 20% in Ni. Against less certain measurements it was about 50% in Au and 80% in Mo. Aluminium's coherent twin resisted 9 times as much as in its one measurement, in each of two programs. Earlier studies by this method missed too, as real boundaries in bulk metals resisted more than the calculated ones."], "members": [{"member": "Σ21 (111) twist boundary, at 21.8°", "r²SCAN": 0.281, "PBEsol": 0.285, "LAK": 0.276}, {"member": "Σ13 (111) twist boundary, at 27.8°", "r²SCAN": 0.294, "PBEsol": 0.298, "LAK": 0.289}, {"member": "Σ39 (111) twist boundary, at 32.2°", "r²SCAN": 0.293, "PBEsol": 0.297, "LAK": 0.289}, {"member": "Σ7 (111) twist boundary, at 38.2°", "r²SCAN": 0.261, "PBEsol": 0.263, "LAK": 0.258}, {"member": "Σ3 (111)[1-10] symmetric tilt boundary, at 60°", "r²SCAN": 0.0735, "PBEsol": 0.0775, "LAK": 0.0671}], "agreement": {"margin": 0.02, "all methods": {"on_each_member's_sign": {"agree": 5, "disagree": 0}, "on_each_pair's_order": {"agree": 6, "disagree": 0, "too_close_to_tell": 4}}, "PBEsol against r²SCAN": {"on_each_member's_sign": {"agree": 5, "disagree": 0}, "on_each_pair's_order": {"agree": 6, "disagree": 0, "too_close_to_tell": 4}, "mean_difference": 0.0036, "mean_absolute_difference_as_percent_of_the_mean_size": 1.5, "mean_absolute_difference_in_changes_between_members_as_percent_of_their_mean_size": 0.8}, "LAK against r²SCAN": {"on_each_member's_sign": {"agree": 5, "disagree": 0}, "on_each_pair's_order": {"agree": 6, "disagree": 0, "too_close_to_tell": 4}, "mean_difference": -0.00468, "mean_absolute_difference_as_percent_of_the_mean_size": 1.9, "mean_absolute_difference_in_changes_between_members_as_percent_of_their_mean_size": 1.6}}}]}